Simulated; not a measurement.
{"formula": "NH4TlCl4", "space_group": "I4_1/a", "property": "orbital make-up of the electronic states", "method": {"name": "r²SCAN+rVV10, with Löwdin's projections of the states", "program": "our DFT code", "known_error": "In our tests on 61 crystals, our DFT code and VASP agreed within 0.05 eV on a centre and 1 point on a share nine times in ten, but another choice of orbitals often changes a share by 10 to 60% of itself, and typically moves a centre by 0.1 eV, or by 0.3 for an early metal's d and 0.7 for a metal's p."}, "notes": ["Our DFT code projects the states on free atoms' orbitals, made orthogonal by Löwdin's method, and our own script averages over energy, so counts and shares are approximate.", "A shell's centre is the mean energy of the middle 80% of its filled states, over all its element's atoms, and its marks are the means around their 10% and 90% points. Its count includes its share of the bonds, so a formally empty shell has one too.", "What a shell has below the lowest energy that is counted, as in the 2s bands of N, O and F, is left out, so its count can be short.", "Energies are from the valence-band top, and states are counted down to −12 eV, or −17 for Tl 6s. A shell may have gaps between its marks, so its centre is a mean and needn't be a level. Weight in a distant band can pull a mark far out, and the centre too.", "The shares of the highest filled and the lowest empty state are means over any states that are degenerate with them. Those within 0.3 eV can differ, since a flatter band nearby can outweigh that state.", "The rest of the states lies in shells that aren't named, such as most elements' outer s, or in no orbital, as between the atoms.", "These states are calculated without spin–orbit coupling, which would split Tl 6p.", "The remaining notes are on the crystal's structure and ground state.", "In a crystal of molecules, the gap in r²SCAN+rVV10 was typically 35 to 45% narrower than by G₀W₀ in our tests."], "values": {"filled_shells": {"Tl 6s": {"electrons_per_atom": 1.0, "centre_eV": -5.67, "lower_mark_eV": -13.7, "upper_mark_eV": -4.6}, "Tl 6p": {"electrons_per_atom": 0.8, "centre_eV": -1.93, "lower_mark_eV": -3.7, "upper_mark_eV": -1.5}, "N 2p": {"electrons_per_atom": 4.2, "centre_eV": -6.92, "lower_mark_eV": -7.0, "upper_mark_eV": -6.2}, "H 1s": {"electrons_per_atom": 0.5, "centre_eV": -6.93, "lower_mark_eV": -7.0, "upper_mark_eV": -6.2}, "Cl 3p": {"electrons_per_atom": 5.4, "centre_eV": -0.93, "lower_mark_eV": -2.7, "upper_mark_eV": -0.2}}, "shares_within_0.3_eV_of_the_valence_band_top_percent": {"Cl 3p": 98, "the rest": 1}, "shares_within_0.3_eV_of_the_conduction_band_bottom_percent": {"Tl 6s": 45, "Cl 3p": 45, "H 1s": 3, "Tl 6p": 1, "the rest": 7}, "shares_of_the_highest_filled_state_percent": {"Cl 3p": 99, "the rest": 1}, "shares_of_the_lowest_empty_state_percent": {"Tl 6s": 45, "Cl 3p": 42, "H 1s": 5, "the rest": 9}}, "structure": {"origin_choice": 2, "cell": {"a": 7.06, "c": 14.838}, "sites": [["Tl", "4a", 0, 0.25, 0.125], ["N", "4b", 0, 0.25, 0.625], ["H", "16f", -0.0471, 0.1415, 0.6651], ["Cl", "16f", 0.1779, 0.0133, 0.2126]], "relaxed_in": "r²SCAN+rVV10", "starting_structure": "a measured one from the Crystallography Open Database"}, "ground_state": {"method": "r²SCAN+rVV10", "program": "our DFT code", "energy_above_hull_meV_per_atom": 0, "magnetic_order": "none"}, "run_times": {"this_property": ["Our DFT code, r²SCAN+rVV10 single point with density of states (20 atoms, 4×4×4 k-mesh, 9×9×9 k-mesh for the density of states): 22 s on 16 vCPUs (AMD EPYC)."]}}